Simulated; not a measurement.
{"formula": "K2Co(H2P2O7)2·2H2O", "space_group": "P-1", "property": "Bader charges", "method": {"name": "r²SCAN+U (U = 2.3 eV on Co), with Bader's analysis of the density", "program": "our DFT code", "known_error": "In our tests on over 100 crystals, our DFT code's and VASP's mean charges of an element differed by 0.01 e in the median, and by about 0.3 e at most, in perchlorates, where our DFT code's match a calculation with all the electrons."}, "notes": ["Sites are numbered by element in the order of the structure's list, and are given only where an element's atoms differ by 0.05 e or more.", "A Bader charge is not an oxidation state: in a salt it's usually smaller, and in an alloy it also counts how the atoms share the space.", "Our own script averages the atoms' charges, and gives any maximum of the density on a bond between two like atoms of a non-metal or metalloid to those atoms.", "The remaining notes are on the crystal's structure and ground state.", "In our tests on oxides, the gap in r²SCAN with a U missed measured ones by 0.5 eV on average, and was about as often too wide as too narrow.", "r²SCAN+U can choose the wrong magnetic order, or give one to a crystal that really has none."], "caution": "The crystal's structure or ground state is in some doubt; see the notes after the results.", "structure": {"cell": {"a": 6.84, "b": 7.387, "c": 7.556, "alpha": 80.02, "beta": 72.37, "gamma": 82.78}, "sites": [["K", "2i", 0.3881, 0.7586, 0.2001], ["Co", "1a", 0, 0, 0], ["H", "2i", 0.1272, 0.1761, 0.6424], ["H", "2i", 0.1124, 0.3143, 0.7838], ["H", "2i", 0.2501, 0.4513, 0.0308], ["H", "2i", 0.4477, 0.2267, 0.4277], ["P", "2i", 0.1786, 0.2226, 0.2558], ["P", "2i", 0.2499, 0.6863, 0.74], ["O", "2i", 0.0496, 0.2086, 0.7668], ["O", "2i", 0.063, 0.7345, 0.6469], ["O", "2i", 0.2075, 0.1024, 0.1071], ["O", "2i", 0.2424, 0.8215, 0.8694], ["O", "2i", 0.2411, 0.487, 0.8308], ["O", "2i", 0.2655, 0.1447, 0.4157], ["O", "2i", 0.2669, 0.4141, 0.1631], ["O", "2i", 0.4345, 0.7092, 0.5585]], "relaxed_in": "r²SCAN+U (U = 2.3 eV on Co)", "starting_structure": "a measured one from the Crystallography Open Database"}, "values": {"mean_charges_e": {"K": 0.91, "Co": 1.5, "H": 0.66, "P": 3.87, "O": -1.5}, "charges_of_unlike_sites_e": {"O1": -1.27, "O2": -1.61, "O3": -1.55, "O4": -1.55, "O5": -1.54, "O6": -1.53, "O7": -1.49, "O8": -1.49}, "mean_basin_volumes_Å3": {"K": 20.8, "Co": 9.2, "H": 1.5, "P": 2.9, "O": 17.2}}, "ground_state": {"method": "r²SCAN+U", "program": "our DFT code", "energy_above_hull_meV_per_atom": 0, "magnetic_order": "ferromagnetic", "kind_of_order_is_decided_in_this_method": false}, "notes_on_the_results": {"notes": ["The basins leave out 2% of the cell, where the density is under 0.001 electrons per bohr³.", "The remaining notes are on the crystal's structure and ground state.", "The magnetic order is undecided, since the lowest states are too close to rank with confidence."]}, "run_times": {"this_property": ["Our DFT code, r²SCAN+U single point with Bader charges (31 atoms, 144 k-points, spin-polarised): 92 s on 16 vCPUs (AMD EPYC)."]}}